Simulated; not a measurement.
{"formula": "La2Ir4GeSb3", "space_group": "P-4m2", "property": "orbital make-up of the electronic states", "method": {"name": "r²SCAN, with Löwdin's projections of the states", "program": "our DFT code", "known_error": "In our tests on 61 crystals, our DFT code and VASP agreed within 0.05 eV on a centre and 1 point on a share nine times in ten, but another choice of orbitals often changes a share by 10 to 60% of itself, and typically moves a centre by 0.1 eV, or by 0.3 for an early metal's d and 0.7 for a metal's p."}, "notes": ["Our DFT code projects the states on free atoms' orbitals, made orthogonal by Löwdin's method, and our own script averages over energy, so counts and shares are approximate.", "A shell's centre is the mean energy of the middle 80% of its filled states, over all its element's atoms, and its marks are the means around their 10% and 90% points. Its count includes its share of the bonds, so a formally empty shell has one too.", "Energies are from the Fermi level, and states are counted down to −12 eV, or −17 for La 5d, Ge 4s, Ge 4p, Sb 5s and Sb 5p. A shell may have gaps between its marks, so its centre is a mean and needn't be a level. Weight in a distant band can pull a mark far out, and the centre too.", "Densities of states are of both spins, and are converged to about 5%, except beside narrow peaks and in dips. Those at the Fermi level are averaged over about 0.1 eV, so beside a steep edge they take in its tail.", "The rest of the states lies in shells that aren't named, such as most elements' outer s, or in no orbital, as between the atoms. Most metals' empty p shells aren't projected on, so their neighbours' counts and shares take in part of that weight.", "The d shell of La is wide enough to take in part of the neighbours' states, so its weight in the filled states and at the Fermi level can be too high.", "The f shell of La is empty in the free atom, so its count is mixed in from other states, and its weight in the filled states and at the Fermi level depends much on the projection.", "These states are calculated without spin–orbit coupling, which would split Ir 5d and Sb 5p."], "values": {"filled_shells": {"La 5d": {"electrons_per_atom": 2.2, "centre_eV": -2.69, "lower_mark_eV": null, "upper_mark_eV": -0.4}, "La 4f": {"electrons_per_atom": 0.2, "centre_eV": -1.95, "lower_mark_eV": -5.3, "upper_mark_eV": -0.2}, "Ir 5d": {"electrons_per_atom": 8.2, "centre_eV": -3.04, "lower_mark_eV": -5.3, "upper_mark_eV": -1.3}, "Ge 4s": {"electrons_per_atom": 1.4, "centre_eV": -9.06, "lower_mark_eV": -11.1, "upper_mark_eV": -3.9}, "Ge 4p": {"electrons_per_atom": 2.7, "centre_eV": -3.66, "lower_mark_eV": -7.3, "upper_mark_eV": -0.7}, "Sb 5s": {"electrons_per_atom": 1.5, "centre_eV": -10.65, "lower_mark_eV": -11.7, "upper_mark_eV": -5.6}, "Sb 5p": {"electrons_per_atom": 3.2, "centre_eV": -4.44, "lower_mark_eV": -6.4, "upper_mark_eV": -1.1}}, "states_at_the_fermi_level_per_eV_per_atom": 0.58, "mean_states_per_eV_per_atom_in_ranges_from_the_fermi_level": {"−1.5 to 0 eV": 0.56, "−0.3 to 0 eV": 0.45, "0 to 0.3 eV": 0.65, "0 to 1.5 eV": 0.41}, "shares_at_the_fermi_level_percent": {"Ir 5d": 41, "La 5d": 25, "Sb 5p": 16, "Ge 4p": 5, "La 4f": 4, "Sb 5s": 1, "Ge 4s": 1, "the rest": 7}, "states_at_the_fermi_level_per_eV_per_atom_of_its_element": {"La 5d": 0.72, "La 4f": 0.12, "Ir 5d": 0.6, "Ge 4s": 0.055, "Ge 4p": 0.3, "Sb 5s": 0.028, "Sb 5p": 0.3}}, "structure": {"cell": {"a": 4.446, "c": 10.63}, "sites": [["La", "2g", 0, 0.5, 0.2586], ["Ir", "1a", 0, 0, 0], ["Ir", "1b", 0.5, 0.5, 0], ["Ir", "2g", 0, 0.5, 0.6191], ["Ge", "1c", 0.5, 0.5, 0.5], ["Sb", "1d", 0, 0, 0.5], ["Sb", "2g", 0, 0.5, 0.8621]], "relaxed_in": "r²SCAN", "starting_structure": "a calculated one from the Alexandria database"}, "ground_state": {"method": "r²SCAN", "program": "our DFT code", "energy_above_hull_meV_per_atom": 27, "magnetic_order": "none"}, "notes_on_the_results": {"notes": ["Part of La 5d lies far down, among the s bands, which pull its lower mark down to −8.2 eV, so that isn't given as a value.", "Within 1.5 eV of the Fermi level the density of states, per eV and atom and averaged over about 0.1 eV, is highest (0.73) at the lower end of that range. Within 1.5 eV of the Fermi level it is lowest (0.27) at +1.25 eV."]}, "run_times": {"this_property": ["Our DFT code, r²SCAN single point with density of states (10 atoms, 256 k-points, 1,575-point k-mesh for the density of states): 40 s on 16 vCPUs (AMD EPYC)."]}}